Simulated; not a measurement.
{"formula": "Sc2ZnSn2", "space_group": "P4/mbm", "property": "plasma frequency and Fermi velocity", "method": {"name": "r²SCAN", "program": "The DFT code and BoltzTraP2 26.3.1", "known_error": "In our tests on 28 metals, its plasma frequencies missed the measured ones by 13% in the median and were mostly too high, most of all in the magnets Fe and FeSn, at 1.7 and 2.6 times the measured."}, "notes": ["BoltzTraP2 interpolated the bands from 605 irreducible k-points. The sums over the Fermi surface are at 300 K, without spin–orbit coupling. The plasma frequency is Drude's, unscreened. All electrons are taken to have one mean free path λ, which isn't calculated. Correlations that make electrons heavier are left out."], "structure": {"cell": {"a": 7.135, "c": 4.321}, "sites": [["Sc", "4g", 0.1697, 0.6697, 0], ["Zn", "2b", 0, 0, 0.5], ["Sn", "4h", 0.3608, 0.8608, 0.5]], "relaxed_in": "r²SCAN", "starting_structure": "a calculated one from the Alexandria database"}, "values": {"plasma_frequency_eV": 2.71, "rms_fermi_velocity_1e5_m_per_s": 4.04, "resistivity_times_mean_free_path_1e-16_ohm_m2": 29.5, "lowest_plasma_frequency_eV": 2.25, "highest_plasma_frequency_eV": 2.91, "resistivity_times_mean_free_path_along_best_axis_1e-16_ohm_m2": 27.5, "resistivity_times_mean_free_path_along_worst_axis_1e-16_ohm_m2": 34.5}, "ground_state": {"method": "r²SCAN", "program": "dft", "energy_above_hull_meV_per_atom": 129, "magnetic_order": "none"}, "notes_on_the_results": {"notes": ["The plasma frequency is 2.91 eV in the ab plane and 2.25 along c, with a root mean square of 2.71. On their own k-mesh, these sums have 0.38 states per eV and atom at the Fermi level.", "The resistivity times λ is 27.5 × 10⁻¹⁶ Ω m² in the ab plane and 34.5 along c, with a harmonic mean of 29.5."]}, "run_times": {"this_property": ["r²SCAN single point with band energies (10 atoms, 192 k-points, bands at 48 k-points): 19 s on 4 vCPUs (Intel Xeon).", "r²SCAN single point with band energies, 6 runs (10 atoms, 192 k-points): from 10 s (bands at 110 k-points) to 21 s (bands at 320 k-points) on 16 vCPUs (Intel Xeon), summing to 89 s.", "BoltzTraP2, band interpolation and Boltzmann transport, 4 runs (10 atoms, 6 bands): from 2 s (48 irreducible k-points) to 4 s (605 irreducible k-points) on 4 vCPUs (AMD EPYC), summing to 11 s.", "Together these used 26 vCPU-minutes."]}}